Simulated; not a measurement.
{"formula": "LiAl(CN2)2", "space_group": "Pbcn", "property": "band gap under pressure", "method": {"name": "r²SCAN, from cells of slightly less and more volume with the shape and atoms relaxed, at 0 K", "program": "dft", "known_error": "In our tests of r²SCAN on nine mostly stiff crystals without moments, the gap's dE/d ln V was on average 1.0 eV from the measured one and its dE/dP 7 meV per GPa, though a soft crystal's error per GPa can be many times that."}, "notes": ["The remaining notes are on the crystal's structure and ground state.", "The gap in r²SCAN is typically 20 to 30% too narrow, by our tests."], "values": {"gap_slope_with_pressure_meV_per_GPa": -20.3, "gap_slope_with_log_volume_eV": 1.82, "least_direct_gap_slope_with_log_volume_eV": 1.33, "hydrostatic_bulk_modulus_GPa": 89.3}, "structure": {"cell": {"a": 9.17, "b": 6.406, "c": 5.381}, "sites": [["Li", "4c", 0, 0.1177, 0.25], ["Al", "4c", 0, 0.6216, 0.25], ["C", "8d", 0.2464, 0.3697, 0.088], ["N", "8d", 0.1138, 0.3986, 0.0659], ["N", "8d", 0.1238, 0.1549, 0.6081]], "relaxed_in": "r²SCAN", "starting_structure": "a calculated one from the Materials Project"}, "ground_state": {"method": "r²SCAN", "program": "dft", "energy_above_hull_meV_per_atom": 0, "band_gap_eV": 4.02, "magnetic_order": "none"}, "notes_on_the_results": {"notes": ["With 2% less and more volume (steps of 0.02 in ln V), and the shape and atoms relaxed, the pressure changes by +1.86 and −1.71 GPa, which is a bulk modulus of 89.3 GPa. Each 1% of volume changes a by 0.06%, b by 0.57% and c by 0.37%.", "The r²SCAN gap changes by −39 meV when squeezed and by +34 meV when stretched, so dE/d ln V is 1.82 eV and dE/dP is −20.3 meV per GPa.", "The least direct gap changes by −29 meV when squeezed and by +24 meV when stretched, so its dE/d ln V is 1.33 eV and its dE/dP is −14.9 meV per GPa."]}, "run_times": {"this_property": ["r²SCAN relaxation in a fixed cell, 6 runs (32 atoms, 120 k-points): from 12 s (2 steps) to 23 s (6 steps) on 16 vCPUs (AMD EPYC), summing to 1.7 min.", "r²SCAN single point with band energies, 3 runs (32 atoms, 36 k-points): from 9 s (bands at 52 k-points) to 42 s (bands at 51 k-points) on 16 vCPUs (AMD EPYC), summing to 61 s.", "Together these used 43 vCPU-minutes."]}}